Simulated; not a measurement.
{"material": "amorphous Hf₉₂Te₈ oxide", "family": "optical oxide films and glasses", "design": {"base": "Hf", "second": "Te", "second_percent": 8, "third": null, "third_percent": 0, "fourth": null, "fourth_percent": 0}, "nominal_atomic_percent": {"Hf": 30.67, "O": 66.67, "Te": 2.67}, "method": "One cell of this glass, which learned potentials quenched from the melt and DFT then relaxed. One cell's values scatter about the glass's. Springs kept the hot anions from pairing. So fast a quench leaves more disorder than a real glass has, and the composition may really crystallise or unmix. VASP then calculated the cells in r²SCAN+rVV10 at one k-point, without spin. A cell counts as relaxed if no force is over 0.15 eV/Å. A learned potential proposes how the ions follow a strain or a field, and directions in which it slides are pinned. That can leave one cell's modulus a fifth too high. The moduli are Voigt's averages, an upper bound. Neighbours are counted within 1.32 times the cation's usual distance to its three nearest anions, and their means are over the cations. The mean bond length averages each kind of bond's median. The formation energy is from the elements' crystals and molecules, whose runs had their own cutoff and k-meshes, with no correction. The electrons' responses are plain r²SCAN's. The spectrum is of independent electrons on a finer mesh, with the empty bands raised by HSE06's shift. Tauc's line is fitted where α is 30,000 to 200,000 per cm, and no gap is given where it ends well below the cells' lowest transitions. The index is at 633 nm, from ε∞ in a finite field, with that spectrum's dispersion.", "check_against_measurements": {"summary": "Against measurements on dense films and bulk glasses of oxides and oxynitrides, this method's mean error, and its root-mean-square error in a change, were: density 1% low and 5% (45 cases); Young's modulus 18% low and 21% (29 cases); index 1% high and 3% (34 cases); dielectric constant κ 3% low and 37% (76 cases); Tauc gap 13% low and 23% (31 cases, and 1 with no value). Over amorphous materials of all sorts, they were 1% high and 2% for 50 bond lengths, and 1% high and 13% for 53 coordination numbers. No formation energy or thermal conductivity was compared.", "properties": {"density": {"bar": "met", "least_change_taken_as_resolved": "12%"}, "Young's modulus": {"bar": "missed, with an error in a change of 21% (23% among films), against a bar of 11% and 64% for predicting no change", "least_change_taken_as_resolved": "26%"}, "refractive index": {"bar": "missed, with an error in a change of 4.1% among films, against a bar of 3.5% and 19% for predicting no change", "least_change_taken_as_resolved": "7%"}, "dielectric constant κ": {"bar": "missed, with an error in a change of 37% (45% among films), against a bar of 15% and 90% for predicting no change", "least_change_taken_as_resolved": "57%"}, "Tauc gap": {"bar": "missed, with an error in a change of 23%, against a bar of 9% and 39% for predicting no change", "least_change_taken_as_resolved": "26%"}, "mean bond length": {"bar": "missed, with an error in a change of 2.7% among films, against a bar of 2% and 22% for predicting no change", "least_change_taken_as_resolved": "4%"}, "mean coordination number": {"bar": "missed, with an error in a change of 13% (15% among films), against a bar of 10% and 69% for predicting no change", "least_change_taken_as_resolved": "17%"}}}, "atoms_in_the_cell": {"Hf": 31, "O": 68, "Te": 3}, "density_g_per_cm3": 8.969, "youngs_modulus_gpa": 139.969, "mean_coordination": 6.382, "mean_bond_length_angstrom": 2.106, "formation_energy_ev_per_atom": -3.477, "static_dielectric_constant": 18.56, "refractive_index": 2.107, "tauc_gap_ev": 4.534, "bulk_modulus_gpa": 131.151, "shear_modulus_gpa": 52.933, "electronic_dielectric_constant": 4.29, "hse06_gap_between_levels_at_gamma_ev": 3.976, "failures": [], "structure_from_the_learned_potential": {"cubic_cell_side_angstrom": 10.936, "positions_angstrom": {"Hf": [[10.521, 7.233, 5.57], [4.082, 9.462, 9.576], [10.513, 9.793, 3.366], [5.513, 5.393, 3.066], [4.049, 1.559, 8.222], [1.108, 6.998, 9.129], [1.309, 8.864, 0.646], [6.773, 1.269, 10.522], [7.4, 0.846, 2.488], [1.799, 1.172, 5.24], [5.212, 2.552, 4.998], [0.646, 4.804, 0.64], [5.631, 7.749, 7.263], [7.602, 4.295, 0.764], [1.798, 4.003, 7.737], [5.183, 9.231, 1.803], [9.6, 10.454, 10.356], [6.796, 10.633, 7.635], [9.599, 4.062, 3.184], [3.343, 6.08, 5.828], [2.169, 8.761, 4.472], [4.665, 10.203, 5.267], [7.458, 8.685, 4.166], [3.936, 3.612, 0.131], [5.481, 6.713, 10.707], [5.868, 4.355, 8.348], [7.811, 5.235, 5.369], [2.824, 0.506, 2.321], [2.476, 4.166, 3.402], [8.916, 1.514, 5.068], [1.481, 1.352, 10.369]], "O": [[0.52, 6.873, 0.244], [5.123, 5.821, 6.865], [8.688, 10.646, 3.842], [2.721, 2.921, 9.321], [1.528, 6.915, 5.139], [2.523, 8.152, 10.027], [0.158, 9.079, 9.905], [7.325, 8.708, 8.121], [9.368, 8.152, 3.967], [10.821, 3.908, 7.283], [8.007, 0.226, 9.242], [3.274, 1.827, 0.852], [3.708, 9.596, 3.335], [6.889, 2.494, 1.307], [4.864, 3.215, 7.08], [0.63, 2.914, 0.209], [1.178, 0.044, 0.989], [9.669, 5.683, 4.561], [7.738, 4.238, 7.28], [5.045, 7.153, 1.775], [4.03, 8.045, 5.571], [10.816, 7.318, 7.559], [2.456, 4.232, 5.524], [10.745, 0.872, 9.498], [2.415, 2.04, 6.974], [2.644, 4.654, 1.265], [7.409, 6.336, 0.327], [0.577, 4.624, 2.79], [7.39, 8.603, 2.063], [4.445, 3.506, 3.233], [1.957, 2.225, 3.441], [9.555, 4.505, 1.113], [0.262, 9.128, 5.21], [10.813, 1.216, 5.455], [5.255, 0.859, 6.493], [5.218, 2.621, 9.65], [4.554, 5.118, 9.702], [5.502, 4.746, 1.033], [3.979, 1.026, 4.24], [6.814, 1.735, 4.252], [6.7, 6.827, 4.31], [8.477, 0.552, 0.754], [5.496, 0.246, 9.212], [8.466, 8.578, 10.486], [9.397, 5.248, 9.187], [1.369, 10.751, 3.622], [7.484, 3.431, 9.798], [6.111, 10.116, 3.513], [2.861, 0.201, 9.204], [6.533, 9.306, 5.87], [4.618, 7.573, 8.928], [7.643, 4.785, 2.834], [9.171, 2.107, 2.986], [3.681, 5.875, 3.81], [2.667, 10.316, 5.794], [4.741, 9.591, 7.538], [8.832, 3.493, 5.096], [5.58, 8.774, 10.784], [1.175, 8.431, 2.676], [10.051, 9.345, 1.397], [1.177, 5.02, 9.541], [6.047, 4.402, 4.884], [6.796, 6.325, 8.736], [2.34, 5.975, 7.608], [5.904, 0.187, 1.145], [8.037, 0.857, 6.678], [3.392, 9.813, 0.866], [8.398, 6.875, 6.559]], "Te": [[9.235, 3.551, 8.391], [8.808, 7.674, 1.164], [8.561, 7.171, 8.538]]}}, "structure_relaxed_by_dft": {"cubic_cell_side_angstrom": 10.905, "positions_angstrom": {"Hf": [[10.512, 7.218, 5.557], [4.072, 9.424, 9.543], [10.488, 9.914, 3.504], [5.507, 5.399, 3.05], [4.014, 1.524, 8.174], [1.119, 6.973, 9.095], [1.299, 8.854, 0.669], [6.726, 1.28, 10.49], [7.301, 0.879, 2.481], [1.783, 1.097, 5.173], [5.132, 2.571, 4.996], [0.647, 4.805, 0.636], [5.643, 7.729, 7.222], [7.587, 4.292, 0.765], [1.806, 3.968, 7.705], [5.193, 9.18, 1.809], [9.58, 10.484, 10.372], [6.794, 10.601, 7.637], [9.571, 4.082, 3.177], [3.36, 6.043, 5.826], [2.199, 8.672, 4.399], [4.666, 10.169, 5.256], [7.454, 8.687, 4.163], [3.953, 3.612, 0.132], [5.492, 6.689, 10.65], [5.815, 4.337, 8.307], [7.77, 5.219, 5.369], [2.891, 0.489, 2.275], [2.468, 4.162, 3.375], [8.816, 1.517, 5.022], [1.485, 1.363, 10.327]], "O": [[0.491, 6.87, 0.219], [5.154, 5.789, 6.849], [8.577, 10.636, 3.819], [2.717, 2.894, 9.27], [1.532, 6.843, 5.127], [2.51, 8.134, 9.998], [0.145, 9.105, 9.908], [7.329, 8.664, 8.12], [9.369, 8.212, 4.028], [10.802, 3.822, 7.26], [7.984, 0.237, 9.231], [3.286, 1.829, 0.815], [3.755, 9.521, 3.324], [6.757, 2.511, 1.297], [4.734, 3.23, 7.05], [0.654, 2.914, 0.25], [1.202, 0.069, 0.971], [9.605, 5.709, 4.534], [7.675, 4.172, 7.256], [5.067, 7.122, 1.786], [4.068, 7.997, 5.576], [10.763, 7.299, 7.55], [2.495, 4.196, 5.511], [10.694, 0.941, 9.461], [2.346, 1.976, 6.92], [2.65, 4.655, 1.257], [7.44, 6.344, 0.344], [0.579, 4.642, 2.794], [7.378, 8.606, 2.076], [4.435, 3.504, 3.188], [1.927, 2.224, 3.441], [9.534, 4.518, 1.117], [0.345, 9.084, 5.218], [10.706, 0.866, 5.079], [5.245, 0.874, 6.48], [5.202, 2.614, 9.578], [4.512, 5.108, 9.657], [5.505, 4.768, 0.996], [3.935, 1.017, 4.226], [6.764, 1.75, 4.28], [6.695, 6.814, 4.316], [8.4, 0.598, 0.772], [5.467, 0.237, 9.195], [8.44, 8.643, 10.504], [9.367, 5.182, 9.117], [1.496, 10.646, 3.554], [7.488, 3.374, 9.798], [6.081, 10.101, 3.525], [2.844, 0.181, 9.173], [6.55, 9.299, 5.874], [4.607, 7.547, 8.879], [7.606, 4.772, 2.832], [9.065, 2.143, 2.955], [3.671, 5.876, 3.798], [2.683, 10.249, 5.755], [4.753, 9.575, 7.509], [8.867, 3.493, 5.109], [5.57, 8.732, 10.751], [1.17, 8.366, 2.667], [10.035, 9.409, 1.481], [1.189, 4.992, 9.511], [6.012, 4.384, 4.876], [6.767, 6.284, 8.768], [2.332, 5.965, 7.581], [5.824, 0.193, 1.156], [8.027, 0.896, 6.693], [3.388, 9.767, 0.871], [8.353, 6.818, 6.602]], "Te": [[9.187, 3.479, 8.349], [8.823, 7.728, 1.175], [8.539, 7.116, 8.558]]}}, "run_times": ["melt and quench on the learned potential PET-MAD-S 1.6 (with VASP's single points, to correct its pressure), 6 runs (99 to 102 atoms): 5,348 to 7,030 s each on 4 vCPUs (AMD EPYC, Intel Xeon).", "r²SCAN+rVV10 relaxation in VASP, 6 runs (99 to 102 atoms): 356 to 1,684 s each on 16 vCPUs (AMD EPYC, Intel Xeon).", "r²SCAN response to a field in VASP, 4 runs (99 to 102 atoms): 1,382 to 2,427 s each on 16 vCPUs (AMD EPYC).", "r²SCAN+rVV10 force constants in VASP, 4 runs (99 to 102 atoms): 652 to 1,104 s each on 16 vCPUs (AMD EPYC, Intel Xeon).", "r²SCAN+rVV10 elastic constants in VASP, 6 runs (99 to 102 atoms): 853 to 1,842 s each on 16 vCPUs (AMD EPYC, Intel Xeon).", "HSE06 levels in VASP, 4 runs (99 to 102 atoms): 235 to 394 s each on 16 vCPUs (AMD EPYC).", "r²SCAN optical spectrum in VASP, 4 runs (99 to 102 atoms): 587 to 990 s each on 16 vCPUs (AMD EPYC, Intel Xeon)."]}